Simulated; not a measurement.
{"formula": "Sc6Rh2O", "space_group": "P2_1/c", "property": "Bader charges", "method": {"name": "r²SCAN, with Bader's analysis of the density", "program": "our DFT code", "known_error": "In our tests on over 100 crystals, our DFT code's and VASP's mean charges of an element differed by 0.01 e in the median, and by about 0.3 e at most, in perchlorates, where our DFT code's match a calculation with all the electrons."}, "notes": ["Sites are numbered by element in the order of the structure's list, and are given only where an element's atoms differ by 0.05 e or more.", "A Bader charge is not an oxidation state: in a salt it's usually smaller, and in an alloy it also counts how the atoms share the space.", "Our own script averages the atoms' charges, and gives any maximum of the density on a bond between two like atoms of a non-metal or metalloid to those atoms.", "Electrons between the atoms, as in an electride, count as an atom's unless the density has a maximum there."], "caution": "The crystal's structure or ground state is in some doubt; see the notes after the results.", "structure": {"cell": {"a": 5.933, "b": 8.307, "c": 8.037, "beta": 123.65}, "sites": [["Sc", "4e", 0.1832, 0.0397, 0.3305], ["Sc", "4e", 0.215, 0.7407, 0.5654], ["Sc", "4e", 0.3432, 0.1283, 0.03], ["Rh", "4e", 0.2664, 0.078, 0.6826], ["O", "2a", 0, 0, 0]], "relaxed_in": "r²SCAN", "starting_structure": "a calculated one from the Alexandria database"}, "values": {"mean_charges_e": {"Sc": 1.34, "Rh": -3.24, "O": -1.55}, "charges_of_unlike_sites_e": {"Sc1": 1.31, "Sc2": 1.32, "Sc3": 1.38}, "mean_basin_volumes_Å3": {"Sc": 13.2, "Rh": 36.6, "O": 12.5}}, "ground_state": {"method": "r²SCAN", "program": "our DFT code", "energy_above_hull_meV_per_atom": 33, "magnetic_order": "ferromagnetic", "kind_of_order_is_decided_in_this_method": false}, "notes_on_the_results": {"notes": ["The remaining notes are on the crystal's structure and ground state.", "The magnetic order is undecided, since the lowest states are too close to rank with confidence. DFT often gives a metal weak moments that the real one lacks, so this one's may not be real."]}, "run_times": {"this_property": ["Our DFT code, r²SCAN single point with Bader charges (18 atoms, 270 k-points, spin-polarised): 47 s on 16 vCPUs (AMD EPYC)."]}}